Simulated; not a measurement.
{"formula": "CaCu4Ga", "space_group": "P-6m2", "property": "optical response and colour of a metal", "method": {"name": "r²SCAN", "program": "dft", "known_error": "In our tests on 21 metals, its reflectance near 633 nm missed the measured one by 4 percentage points in the median, but by 19 to 28 in copper, TiN and AuAl₂, and in an earlier test by 38 in VN."}, "notes": ["The spectrum is that of independent particles, without local fields or spin–orbit coupling. The free electrons' damping isn't calculated, but taken as 0.1 eV. The transitions between bands are smeared by 0.1 eV, and their lifetimes, which would smooth peaks and dips, are left out.", "A reflectance is a flat surface's at normal incidence, and the colour is that of its mirror reflection in daylight. They and ε are means over polarisations. The film is free-standing and has that mean ε, and the sunlight is AM1.5G. The sphere is far smaller than the wavelength, and a value for a range is a mean over photon energy.", "r²SCAN puts the filled d bands of Cu too high, so any transitions from them begin too low, in a true metal by some tenths of an eV.", "The lowest plasmon is taken as the first energy at which ε₁ rises through zero with an ε₂ under 2, or under 5 if that zero is sharp. The strongest peak of energy loss can lie far higher. Over 8 eV ε₁ often grazes zero, so the plasmon can be many eV wide, and another zero could have counted. Its energy hasn't been tested against measurement."], "values": {"unscreened_plasma_energy_of_free_electrons_eV": 6.51, "least_unscreened_plasma_energy_over_polarisations_eV": 5.57, "polarisation_of_plasmon_and_onset": "along c", "lowest_plasmon_eV": 12.65, "interband_onset_eV": null, "reflectance_percent": {"450 nm": 53, "550 nm": 62, "633 nm": 73, "650 nm": 76}, "permittivity_at_633_nm": {"ε1": -11, "ε2": 7.2}, "interband_ε2": {"0.5 eV": 15, "0.75 eV": 44, "1 eV": 46, "1.25 eV": 26, "1.5 eV": 14, "2 eV": 6.7, "3 eV": 6.3, "5 eV": 5.5}, "plasmonic_quality_−ε1/ε2_at_633_nm": 1.5, "colour_CIELAB": {"L*": 83, "a*": 3, "b*": 9, "C*": 10}, "sunlight_absorbed_by_an_opaque_piece_percent": 27, "daylight_through_a_10_nm_film_percent": 45, "width_of_hyperbolic_range_eV": 0.0, "absorption_of_a_small_sphere_in_water_um2_per_um3": {"400 to 700 nm": 30, "700 to 1350 nm": 2.7}, "mean_interband_ε2_from_800_to_2500_nm": 32}, "structure": {"cell": {"a": 5.149, "c": 4.001}, "sites": [["Ca", "1a", 0, 0, 0], ["Cu", "1c", "1/3", "2/3", 0], ["Cu", "3k", 0.4982, 0.5018, 0.5], ["Ga", "1e", "2/3", "1/3", 0]], "relaxed_in": "r²SCAN", "starting_structure": "a calculated one, made by putting other elements into a structure from the Materials Project or the Crystallography Open Database and relaxing it with the learned potential PET-OMat"}, "ground_state": {"method": "r²SCAN", "program": "dft", "energy_above_hull_meV_per_atom": 0, "magnetic_order": "none"}, "notes_on_the_results": {"notes": ["The free electrons' plasma energy is 6.51 eV (5.6 across c and 8.1 along c). The plasmon is given for light polarised along c, where the crystal conducts best. With the transitions between bands, the lowest plasmon lies at 12.65 eV, where that polarisation's ε₁ rises through zero and ε₂, with the free electrons' part, is 0.92.", "Up to 8 eV, the mean ε₂ of the transitions between bands has local peaks of 49 at 0.9 eV and 8.3 at 3.4 eV. For light polarised along c, the ε₂ of the transitions between bands is already over 1 at 0.3 eV, the lowest energy that is looked at, so no onset is given. A clear window, in which it stays under 1 just above the plasmon, is looked for only where the plasmon lies under 5 eV.", "At 633 nm, by axis, ε is −8.3 + 6.7i across c and −17 + 8.3i along c. Depending on the polarisation, it reflects 68% across c and 82% along c, a contrast of 14 points.", "Between 0.5 and 5 eV, a small sphere of it in water absorbs with its most prominent peak at 3.17 eV, where its cross-section for each volume is 51 μm² per μm³ and ε is −3.6 + 4.2i for the polarisation that absorbs most. By 5 eV that cross-section has risen further, to 83. The sphere's plasmon needs ε₁ near −3.5 and a small ε₂.", "From 3.13 eV to 3.37 eV, ε₁ is negative for one polarisation and positive for another. But to count as hyperbolic it has to be larger in size than ε₂ in both, and no such range is 0.05 eV wide. Within that stretch it comes nearest at 3.24 eV, where ε is 0.75 + 8.1i across c and −2.8 + 4.2i along c."]}, "run_times": {"this_property": ["r²SCAN single point with independent-particle optics (6 atoms, 891 k-points, 85 bands, k·p interpolation between the k-points): 68 s on 4 vCPUs (AMD EPYC)."]}}